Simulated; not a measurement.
{"formula": "Cu3Ta7O19", "space_group": "P6_3/m", "property": "phonon spectrum", "method": {"name": "harmonic phonons by finite displacements in r²SCAN", "program": "Our DFT code for the forces and phonopy 4.13 for the interpolation, with our own scripts for the force constants and sums", "known_error": "In our tests of r²SCAN, 11 of 136 crystals with a measured structure had an imaginary mode, and in 7 crystals whose lowest mode was at 20i to 73i cm⁻¹, VASP's lay within 9 cm⁻¹ of it."}, "notes": ["The LO–TO splitting is from Born charges and ε∞ found by perturbation theory in our DFT code with r²SCAN.", "The zone's boundary is listed only where a wave doubles the cell.", "A negative frequency is an imaginary one.", "The values leave out spin–orbit coupling.", "The remaining notes are on the crystal's structure and ground state.", "r²SCAN binds monovalent Cu in oxides too weakly against divalent Cu and the metal, by about 0.1 eV for each Cu atom in our test against measurement. So it makes Cu₂O unstable against CuO and Cu, though the real one is stable.", "r²SCAN puts Cu's and Ag's filled d levels too high, so such a compound's gap is typically 0.8 to 1.5 eV too narrow, and can close."], "caution": "Some of these results are doubtful; see the notes after them.", "structure": {"cell": {"a": 6.229, "c": 20.213}, "sites": [["Cu", "6g", 0.5, 0, 0], ["Ta", "2b", 0, 0, 0], ["Ta", "12i", 0.0295, 0.3354, 0.1566], ["O", "4e", 0, 0, 0.1623], ["O", "4f", "1/3", "2/3", 0.1376], ["O", "6h", 0.0749, 0.362, 0.25], ["O", "12i", 0.029, 0.2773, 0.0563], ["O", "12i", 0.0855, 0.4196, 0.6543]], "relaxed_in": "r²SCAN", "starting_structure": "a calculated one from the Materials Project"}, "values": {"has_imaginary_modes": true, "most_imaginary_frequency_cm-1": -27, "most_imaginary_at": "K", "highest_frequency_cm-1": 997, "optical_frequencies_at_gamma_cm-1": [13, 14, 38, 38, 44, 44, 49, 49, 55, 55, 65, 65, 68, 68, 79, 79, 79, 98, 98, 98, 98, 108, 113, 113, 114, 114, 116, 120, 120, 131, 147, 147, 151, 152, 154, 154, 154, 154, 163, 165, 165, 165, 165, 165, 165, 174, 174, 184, 187, 187, 188, 189, 197, 201, 202, 213, 213, 223, 225, 225, 230, 232, 236, 237, 237, 239, 242, 242, 245, 245, 257, 258, 258, 260, 260, 268, 284, 284, 285, 285, 291, 296, 297, 299, 300, 300, 302, 302, 307, 307, 309, 309, 312, 312, 312, 312, 331, 341, 344, 345, 352, 352, 356, 356, 397, 400, 402, 422, 423, 460, 460, 468, 468, 470, 470, 471, 471, 483, 483, 483, 483, 492, 492, 497, 508, 508, 517, 517, 519, 519, 536, 536, 560, 560, 568, 568, 577, 577, 579, 579, 595, 597, 620, 621, 621, 626, 660, 660, 660, 660, 685, 685, 686, 686, 692, 706, 706, 707, 707, 774, 775, 877, 877, 877, 877, 917, 917, 917, 917, 921, 997], "frequencies_at_zone_boundary_cm-1": {"M": [7, 20, 27, 35, 43, 47, 48, 50, 50, 55, 55, 65, 65, 78, 82, 85, 87, 88, 88, 94, 98, 103, 105, 105, 105, 106, 111, 114, 118, 121, 123, 125, 125, 125, 140, 143, 144, 159, 162, 162, 165, 170, 170, 172, 174, 177, 178, 180, 187, 187, 190, 191, 191, 195, 197, 203, 204, 208, 210, 216, 217, 219, 223, 227, 229, 231, 232, 237, 238, 242, 244, 248, 251, 258, 259, 260, 264, 265, 265, 266, 269, 274, 278, 282, 285, 285, 289, 290, 292, 294, 300, 301, 303, 307, 314, 315, 320, 321, 322, 323, 326, 332, 344, 346, 361, 364, 377, 378, 395, 401, 409, 418, 439, 443, 450, 451, 459, 482, 484, 501, 501, 501, 511, 517, 517, 525, 532, 534, 535, 538, 540, 548, 552, 559, 562, 564, 568, 573, 576, 588, 595, 597, 601, 604, 607, 607, 644, 646, 658, 659, 673, 675, 676, 676, 703, 706, 720, 720, 727, 732, 742, 746, 773, 774, 840, 840, 869, 870, 873, 876, 902, 903, 928, 929], "A": [14, 14, 24, 24, 24, 24, 52, 52, 52, 52, 57, 57, 62, 62, 62, 62, 71, 71, 71, 71, 101, 101, 104, 104, 104, 104, 114, 114, 114, 114, 122, 122, 146, 146, 152, 152, 155, 155, 155, 155, 156, 156, 165, 165, 165, 165, 173, 173, 173, 173, 184, 184, 193, 193, 199, 199, 199, 199, 200, 200, 231, 231, 231, 231, 232, 232, 235, 235, 242, 242, 242, 242, 254, 254, 261, 261, 261, 261, 285, 285, 285, 285, 294, 294, 297, 297, 300, 300, 300, 300, 308, 308, 308, 308, 312, 312, 312, 312, 336, 336, 344, 344, 354, 354, 354, 354, 398, 398, 403, 403, 423, 423, 460, 460, 468, 468, 470, 470, 470, 470, 483, 483, 483, 483, 498, 498, 498, 498, 518, 518, 518, 518, 547, 547, 547, 547, 576, 576, 576, 576, 576, 576, 596, 596, 617, 617, 624, 624, 660, 660, 660, 660, 685, 685, 685, 685, 691, 691, 707, 707, 707, 707, 775, 775, 877, 877, 877, 877, 917, 917, 917, 917, 997, 997], "L": [17, 17, 30, 30, 48, 48, 54, 54, 62, 62, 65, 65, 68, 68, 73, 73, 86, 86, 89, 89, 98, 98, 104, 104, 105, 105, 108, 108, 122, 122, 125, 125, 132, 132, 141, 141, 154, 154, 160, 160, 166, 166, 172, 172, 176, 176, 177, 177, 186, 186, 189, 189, 193, 193, 206, 206, 207, 207, 214, 214, 217, 217, 224, 224, 228, 228, 231, 231, 245, 245, 246, 246, 254, 254, 259, 259, 264, 264, 267, 267, 271, 271, 281, 281, 286, 286, 288, 288, 291, 291, 301, 301, 309, 309, 313, 313, 316, 316, 323, 323, 328, 328, 349, 349, 360, 360, 378, 378, 398, 398, 413, 413, 442, 442, 452, 452, 467, 467, 492, 492, 505, 505, 512, 512, 520, 520, 529, 529, 539, 539, 542, 542, 557, 557, 564, 564, 574, 574, 578, 578, 597, 597, 602, 602, 608, 608, 645, 645, 658, 658, 674, 674, 676, 676, 705, 705, 720, 720, 729, 729, 744, 744, 774, 774, 840, 840, 869, 869, 875, 875, 903, 903, 928, 928]}, "dispersion_cm-1": {"(ζ, 0, 0)": {"ζ = 0": [0, 0, 0, 13, 14, 38, 38, 44, 44, 49, 49, 55, 55, 65, 66, 68, 68, 79, 79, 80, 98, 98, 98, "…", 889, 917, 917, 917, 917, 921, 997], "ζ = 1/4*": [29, 31, 37, 42, 45, 46, 54, 57, 57, 61, 62, 66, 66, 69, 74, "…", 898, 912, 913, 927, 946], "ζ = 1/2": [7, 20, 27, 35, 43, 47, 48, 49, 50, 55, 55, 65, 65, 78, 82, "…", 876, 902, 903, 928, 929]}, "(ζ, ζ, 0)": {"ζ = 0": [0, 0, 0, 13, 14, 38, 38, 44, 44, 49, 49, 55, 55, 65, 66, 68, 68, 79, 79, 80, 98, 98, 98, "…", 889, 917, 917, 917, 917, 921, 997], "ζ = 1/3": [-27, -27, -4, -4, 24, 26, 31, 34, 47, 47, 51, 53, 53, 54, 54, 64, 64, 88, 88, 94, 94, 94, "…", 851, 851, 869, 869, 909, 911, 918, 918], "ζ = 1/2": [7, 20, 27, 35, 43, 47, 48, 49, 50, 55, 55, 65, 65, 78, 82, "…", 876, 902, 903, 928, 929]}, "(0, 0, ζ)": {"ζ = 0": [0, 0, 0, 14, 14, 38, 38, 44, 44, 49, 49, 55, 55, 65, 65, 68, 68, 79, 79, 98, 98, 98, 98, 101, 113, 113, "…", 877, 877, 877, 877, 917, 917, 917, 917, 997, 997], "ζ = 1/4*": [12, 12, 14, 14, 29, 33, 33, 47, 47, 54, 54, 55, 55, 65, 65, 68, 68, 77, 77, 82, 99, 99, 101, 101, "…", 877, 877, 877, 877, 917, 917, 917, 917, 997, 997], "ζ = 1/2": [14, 14, 24, 24, 24, 24, 52, 52, 52, 52, 57, 57, 62, 62, 62, 62, 71, 71, 71, 71, 101, 101, 104, 104, 104, 104, 114, 114, 114, 114, 122, 122, 146, 146, 152, 152, 155, 155, 155, 155, 156, 156, 165, 165, 165, 165, "…", 707, 707, 707, 707, 775, 775, 877, 877, 877, 877, 917, 917, 917, 917, 997, 997]}}, "density_of_states": {"bin_width_cm-1": 50, "percent_of_modes": [4, 8, 9, 9, 11, 11, 7, 3, 3, 4, 7, 6, 3, 4, 4, 1, 0, 3, 2, 0], "percent_imaginary": 0.2}, "mean_frequency_cm-1": null, "zero_point_energy_meV_per_atom": null, "vibrational_entropy_J_per_K_mol_atoms": null, "isochoric_heat_capacity_J_per_K_mol_atoms": null}, "ground_state": {"method": "r²SCAN", "program": "our DFT code", "energy_above_hull_meV_per_atom": 20, "magnetic_order": "none"}, "notes_on_the_results": {"notes": ["The force constants are from frozen waves at 4 distinct wavevectors, on a superlattice that is at least 12 Å across. One more wave was calculated, where the interpolation was imaginary.", "There are imaginary modes at 1 of the 5 wavevectors that were calculated. The lowest calculated mode is 27i cm⁻¹ at K. It has 83% of its kinetic energy on Ta and 16% on O, and moves the atoms mostly perpendicular to c. O moves furthest. So the crystal would distort at 0 K, unless zero-point motion prevents it. Heat can make such a structure stable, which harmonic phonons can't show.", "The optical frequencies at Γ are without the shift of the longitudinal modes, which takes none above the highest.", "The sums over the modes don't count as values, since they need every mode to be real. With every imaginary mode, which is 0.2% of all, taken as a real one of the same size, the sums over the zone give a mean frequency of 358 cm⁻¹, a zero-point energy of 66.6 meV per atom, and at 298 K an entropy of 22.0 and a heat capacity of 18.9 J/(K·mol of atoms). The lowest gap in the spectrum runs from 423 to 439 cm⁻¹.", "The dispersion's lines are in the reciprocal axes of the conventional cell, and run from Γ up to the wave that doubles the primitive cell. A point with * is interpolated, which is least sure for the lowest branches, and can make a real mode imaginary. At ζ = 0 the longitudinal modes have their shift for that direction. A mode with * that lies below the lowest calculated one may be the interpolation's own error. Here the interpolation may well make the lowest modes too soft. Only the lowest and the highest modes are listed, and … stands for the rest."]}, "run_times": {"this_property": ["Our DFT code, r²SCAN single point, 170 runs: from 26 s (58 atoms, 54 k-points) to 6.5 min (174 atoms, 18 k-points) on 16 vCPUs (AMD EPYC), summing to 11 h.", "Our DFT code, r²SCAN DFPT permittivity and Born charges with their ground state (58 atoms, 50 k-points, further k-points of its own for the field's response): 3.5 min on 16 vCPUs (AMD EPYC).", "phonopy, phonon spectrum and thermal properties from given force constants (58 atoms): 26 s on 4 vCPUs (AMD EPYC).", "phonopy, phonon density of states from given force constants (58 atoms): 10 s on 4 vCPUs (AMD EPYC).", "phonopy, phonon dispersion from given force constants (58 atoms): 3 s on 4 vCPUs (AMD EPYC).", "Together these used 172 vCPU-hours."]}}